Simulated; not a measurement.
{"formula": "C6H3F3", "space_group": "C2/c", "property": "Bader charges", "method": {"name": "r²SCAN+rVV10, with Bader's analysis of the density", "program": "our DFT code", "known_error": "In our tests on over 100 crystals, our DFT code's and VASP's mean charges of an element differed by 0.01 e in the median, and by about 0.3 e at most, in perchlorates, where our DFT code's match a calculation with all the electrons."}, "notes": ["Sites are numbered by element in the order of the structure's list, and are given only where an element's atoms differ by 0.05 e or more.", "A Bader charge is not an oxidation state: in a salt it's usually smaller, and in an alloy it also counts how the atoms share the space.", "Our own script averages the atoms' charges, and gives any maximum of the density on a bond between two like atoms of a non-metal or metalloid to those atoms.", "The remaining notes are on the crystal's structure and ground state.", "In a crystal of molecules, the gap in r²SCAN+rVV10 was typically 35 to 45% narrower than by G₀W₀ in our tests."], "structure": {"cell": {"a": 7.315, "b": 11.351, "c": 6.574, "beta": 112.89}, "sites": [["C", "4e", 0, 0.0772, 0.25], ["C", "4e", 0, 0.8332, 0.25], ["C", "8f", 0.1761, 0.0151, 0.3071], ["C", "8f", 0.1789, 0.1066, 0.8077], ["H", "4e", 0, 0.738, 0.25], ["H", "8f", 0.1812, 0.3476, 0.1485], ["F", "4e", 0, 0.1949, 0.25], ["F", "8f", 0.1558, 0.4225, 0.6381]], "relaxed_in": "r²SCAN+rVV10", "starting_structure": "a measured one from the Crystallography Open Database"}, "values": {"mean_charges_e": {"C": 0.29, "H": 0.1, "F": -0.68}, "charges_of_unlike_sites_e": {"C1": 0.6, "C2": 0.0, "C3": 0.55, "C4": 0.02}, "mean_basin_volumes_Å3": {"C": 9.5, "H": 6.1, "F": 16.0}}, "ground_state": {"method": "r²SCAN+rVV10", "program": "our DFT code", "energy_above_hull_meV_per_atom": 338, "magnetic_order": "none"}, "notes_on_the_results": {"notes": ["The remaining notes are on the crystal's structure and ground state.", "Its volume ends 10% smaller and its cell's c ends 7% shorter than in the measured structure from which it began. The calculation leaves out thermal and zero-point expansion."]}, "run_times": {"this_property": ["Our DFT code, r²SCAN+rVV10 single point with Bader charges (24 atoms, 180 k-points): 14 s on 16 vCPUs (AMD EPYC)."]}}